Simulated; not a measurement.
{"formula": "Ti3NbSn2", "space_group": "Cmmm", "property": "magnetic moments under pressure", "method": {"name": "r²SCAN, from cells of slightly less and more volume with the shape and atoms relaxed, at 0 K", "program": "dft", "known_error": "In our tests of r²SCAN on three strongly magnetic metals, the net moment's fall with pressure was within 12% of the measured one in two of them, but three times too small in YFe₂, and in 29 crystals whose d ln m/d ln V was 1 or more, another meta-GGA found no magnetic order in half, and typically differed by a factor of two in the rest."}, "notes": ["The values leave out spin–orbit coupling."], "caution": "The crystal's structure or ground state is in some doubt; see the notes after the results.", "values": {"log_moment_slope_with_log_volume": 4.94, "hydrostatic_bulk_modulus_GPa": 124}, "structure": {"cell": {"a": 4.402, "b": 13.434, "c": 3.728}, "sites": [["Ti", "2a", 0, 0, 0], ["Ti", "4i", 0, 0.3305, 0], ["Nb", "2c", 0.5, 0, 0.5], ["Sn", "4j", 0, 0.1562, 0.5]], "relaxed_in": "r²SCAN", "starting_structure": "a calculated one from the Alexandria database"}, "ground_state": {"method": "r²SCAN", "program": "dft", "energy_above_hull_meV_per_atom": 27, "magnetic_order": "ferromagnetic", "kind_of_order_is_decided_in_this_method": false}, "notes_on_the_results": {"notes": ["With 2% less and more volume (steps of 0.02 in ln V), and the shape and atoms relaxed, in the same magnetic order, the pressure changes by +2.59 and −2.37 GPa, which is a bulk modulus of 124 GPa. Each 1% of volume changes a by 0.28%, b by 0.32% and c by 0.41%.", "The integral of the spin density's size, which is 0.18 μB per atom, changes by −9.33% when squeezed and by +10.43% when stretched, so d ln m/d ln V is 4.94. The net moment changes by −0.057 and +0.060 μB per formula unit.", "The remaining notes are on the crystal's structure and ground state.", "The crystal lies 27 meV per atom above another structure of this formula, one built by analogy with a form of Ti₃NbAl₂, in space group P-3m1.", "The magnetic order is undecided, since the lowest states are too close to rank with confidence. DFT often gives a metal weak moments that the real one lacks, so this one's may not be real."]}, "run_times": {"this_property": ["r²SCAN relaxation in a fixed cell, 8 runs (6 atoms, 792 k-points, spin-polarised): from 9 s (2 steps) to 27 s (4 steps) on 16 vCPUs (AMD EPYC), summing to 2.2 min."]}}